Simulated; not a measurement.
{"material": "amorphous SiO₂/largely crystalline HfO₂ with an oxide layer of 75% La and 25% Nb", "family": "dipole layers between amorphous silica and largely crystalline hafnia", "design": {"dopant": "Nb", "codopant": "La", "share": 75}, "added_cations_1e14_per_cm2": {"La": 5.44, "Nb": 1.81}, "method": "Learned potentials made this structure. NEP89 quenched the two films, and PET-MAD relaxed them, and then, with every mass set to 25 u, melted the middle of the stack at 5000 K, held it at 3200 K for 4.5 ps, cooled it to 1400 K in 9 ps and then to 100 K, and relaxed it. r²SCAN at 500 eV (PAW, Γ point, dipole correction) then relaxed it for up to 12 steps, towards 0.12 eV/Å. Atoms tagged 0 stayed where the potentials put them, and those tagged 2 moved as one body. The undoped stacks' and crystalline oxides' values were calculated beforehand in the DFT code, with the same PAW files. A threshold shift is the vacuum step of a blank, which is the same stack with a layer of HfO₂, less this stack's.", "check_against_measurements": "This method missed its check: for six elements, differences between mean shifts were 0.32 V off, where 0.25 was allowed and predicting no change gives 0.44. That supports a large change's direction, and not its size. The other quantities are unchecked. No measured shift was compared for Nb.", "limits": "There is no silicon channel, gate metal or fixed charge, and the layer was put at the interface by hand. The potentials have no explicit long-range electrostatics. PET-MAD's energies favour large dipoles more than r²SCAN's do, so it probably exaggerates differences between layers. The slab's free faces can set its gap. The melt's height is fixed by an assumed volume for each oxide, which the added thickness mostly repeats.", "note": "This is one small glass. Its step scatters from glass to glass by 0.6 to 1.2 V, depending on the layer, so only the mean of many is a prediction. A state's shares are as the DFT code divides it among the atoms, and another division would give other shares.", "zero_of_the_shifts": "The blank only adds HfO₂ to HfO₂, which should shift nothing, yet its vacuum step lies 0.26 ± 0.05 V from that of the stack with no layer, for an unknown cause. So the zero of these shifts is unsure by about that much, and those from the blank were mostly more negative than the measured ones.", "threshold_shift_of_all_cells_V": {"mean": -0.548, "standard_error": 0.065, "cells": 128, "mean_from_the_stack_with_no_layer": -0.283}, "r2SCAN": {"vacuum_step_hafnia_less_silica_eV": -1.019, "slab_gap_eV": 3.642, "highest_filled_state_shares": {"Si": 0.0, "O": 0.93, "Hf": 0.01, "La": 0.05, "Nb": 0.0}, "lowest_empty_state_shares": {"Si": 0.0, "O": 0.34, "Hf": 0.1, "La": 0.02, "Nb": 0.54}, "threshold_shift_V": -0.46, "largest_force_left_eV_per_angstrom": 0.069, "dopants": {"La": {"effective_coordination_number": 5.38, "oxygen_bond_angstrom": 2.416, "share_of_its_oxygens_on_Si": 0.14, "share_of_its_oxygens_on_Hf": 0.73}, "Nb": {"effective_coordination_number": 5.23, "oxygen_bond_angstrom": 1.954, "share_of_its_oxygens_on_Si": 0.09, "share_of_its_oxygens_on_Hf": 0.73}}, "Si_O_Si_bridges": 45, "oxygens_on_one_Si": 6, "O_O_bonds": 0}, "structure_from_the_learned_potentials": {"cell_angstrom": [10.5, 10.5, 29.0], "elements": "Si O Si O O O O O O Si O O Si O O O Si O O O Si O O O Si O O O O O Si O Si Si Si Si Si Si O O O O O Si Si O O O Si O O Si O Si Si O O Si O Si O O O O Si O O O O O Si O O Hf O O O O O O O O Hf Hf O Hf O O Hf O O O O O O O O O Hf Hf Hf Hf Hf Hf Hf O Hf O O O O O Hf Hf Hf Hf O O O Hf O O O Hf O O O Hf O O O O O Hf Hf O O O O Hf O Hf O O O O O La La O O La La O La O O Nb O O Nb O O O La O", "tags": "0010100110000100011111110000010100001110001101101101011001100100011011102112212211121121212121122212121112211112112122112222112222121221121212211111111111111111111111", "positions_angstrom": [[4.132, 8.754, 5.716], [2.688, 8.373, 5.014], [9.697, 9.349, 12.124], [7.721, 10.191, 6.078], [0.462, 8.47, 11.542], [3.812, 10.216, 6.324], [1.936, 1.716, 5.835], [4.932, 1.723, 9.855], [10.236, 5.98, 12.01], [5.612, 3.394, 6.428], [0.353, 2.418, 7.924], [10.269, 0.332, 6.431], [8.254, 7.881, 8.252], [9.61, 2.568, 10.128], [8.756, 3.938, 7.687], [3.432, 5.638, 8.134], [9.342, 2.672, 8.518], [2.46, 1.932, 10.766], [3.746, 7.796, 9.323], [7.036, 3.224, 10.265], [0.97, 6.91, 11.601], [4.667, 4.243, 10.445], [8.352, 2.261, 12.369], [2.024, 6.694, 12.908], [0.407, 1.832, 6.386], [3.043, 1.366, 8.104], [9.001, 9.326, 8.234], [4.945, 4.82, 6.005], [0.233, 7.231, 5.336], [7.391, 6.049, 14.803], [9.237, 6.753, 5.774], [1.615, 6.563, 10.09], [8.638, 3.799, 6.06], [2.546, 6.866, 8.759], [3.883, 5.871, 6.58], [1.753, 7.31, 5.862], [7.186, 8.318, 10.819], [7.309, 3.417, 11.849], [3.434, 10.159, 10.167], [9.83, 2.774, 5.559], [2.514, 5.866, 5.684], [5.71, 3.415, 8.032], [0.576, 2.739, 12.363], [2.188, 2.358, 12.327], [7.04, 8.724, 5.858], [5.803, 3.277, 12.631], [2.543, 1.401, 13.571], [8.46, 1.379, 8.04], [5.567, 3.173, 9.594], [10.162, 0.416, 11.918], [4.424, 7.41, 6.604], [5.163, 7.338, 12.761], [5.634, 8.903, 5.054], [4.563, 4.278, 12.066], [9.814, 1.97, 11.634], [9.16, 6.843, 7.397], [8.917, 5.226, 5.347], [3.415, 1.182, 9.683], [7.856, 7.333, 9.702], [3.354, 1.25, 6.536], [6.888, 8.104, 7.38], [6.647, 7.485, 12.092], [7.098, 3.296, 5.763], [4.581, 2.198, 6.024], [8.854, 0.055, 7.19], [2.071, 1.634, 16.489], [5.911, 9.096, 10.164], [1.863, 7.658, 7.481], [3.146, 3.699, 12.609], [4.78, 5.755, 12.632], [4.317, 8.84, 10.37], [8.114, 7.74, 5.112], [9.143, 1.576, 23.931], [6.887, 1.421, 17.984], [0.369, 10.318, 18.277], [6.334, 1.574, 23.982], [9.144, 5.078, 23.929], [0.106, 7.276, 18.117], [1.404, 3.325, 22.17], [3.899, 8.575, 23.932], [8.038, 8.55, 20.247], [10.375, 5.052, 19.838], [1.521, 8.644, 18.804], [10.438, 10.323, 23.558], [5.319, 4.97, 19.741], [4.05, 3.331, 19.928], [3.894, 1.581, 23.927], [7.934, 5.115, 20.336], [7.771, 1.576, 22.458], [5.527, 6.896, 18.126], [3.935, 6.824, 21.973], [5.579, 2.147, 16.567], [9.15, 8.577, 23.932], [3.859, 5.773, 15.43], [8.35, 9.341, 11.201], [3.891, 5.078, 23.933], [6.333, 5.074, 23.983], [3.929, 3.332, 21.972], [5.867, 6.791, 15.858], [5.188, 6.825, 23.558], [6.787, 8.613, 18.52], [2.522, 5.076, 22.456], [9.347, 3.222, 19.79], [9.435, 6.888, 19.87], [4.115, 6.873, 19.808], [6.654, 3.326, 22.169], [10.441, 6.825, 23.554], [2.883, 10.259, 18.349], [10.499, 6.565, 14.88], [8.056, 1.521, 20.18], [0.105, 1.59, 20.102], [9.18, 3.324, 21.975], [9.082, 5.698, 13.658], [1.571, 1.509, 18.57], [7.771, 5.076, 22.458], [4.313, 10.401, 19.766], [9.183, 10.324, 21.974], [1.084, 5.076, 23.98], [7.026, 8.312, 16.473], [9.423, 10.366, 19.848], [1.084, 1.574, 23.986], [6.34, 8.577, 23.984], [6.657, 10.324, 22.166], [5.183, 3.326, 23.556], [2.786, 7.058, 18.357], [5.643, 10.255, 18.17], [6.659, 6.827, 22.172], [5.191, 10.324, 23.556], [1.407, 10.326, 22.17], [3.934, 10.322, 21.975], [5.302, 8.589, 20.022], [9.184, 6.827, 21.972], [2.969, 3.305, 18.246], [2.526, 8.576, 22.458], [2.52, 1.576, 22.459], [2.828, 1.58, 20.282], [2.844, 5.112, 20.312], [1.41, 6.827, 22.164], [7.821, 4.818, 12.327], [10.434, 3.324, 23.558], [2.816, 8.585, 20.376], [7.775, 8.576, 22.459], [1.09, 8.574, 23.981], [1.595, 4.605, 15.689], [7.705, 3.447, 18.421], [0.093, 8.614, 20.253], [5.112, 7.838, 14.278], [1.361, 5.189, 18.116], [2.536, 10.208, 15.209], [9.265, 8.795, 13.568], [2.048, 7.935, 15.739], [9.496, 8.598, 15.82], [7.103, 3.401, 15.17], [5.33, 1.817, 19.537], [3.648, 3.354, 15.973], [8.213, 1.786, 16.347], [6.172, 4.849, 16.805], [2.017, 6.338, 14.818], [4.149, 8.278, 11.889], [8.041, 6.684, 18.352], [6.848, 5.206, 18.617], [8.18, 10.202, 18.221], [0.112, 2.98, 18.03], [9.266, 3.971, 14.612], [10.4, 2.197, 15.637], [0.378, 10.364, 15.285]]}, "structure_after_r2SCAN": {"cell_angstrom": [10.5, 10.5, 29.0], "elements": "Si O Si O O O O O O Si O O Si O O O Si O O O Si O O O Si O O O O O Si O Si Si Si Si Si Si O O O O O Si Si O O O Si O O Si O Si Si O O Si O Si O O O O Si O O O O O Si O O Hf O O O O O O O O Hf Hf O Hf O O Hf O O O O O O O O O Hf Hf Hf Hf Hf Hf Hf O Hf O O O O O Hf Hf Hf Hf O O O Hf O O O Hf O O O Hf O O O O O Hf Hf O O O O Hf O Hf O O O O O La La O O La La O La O O Nb O O Nb O O O La O", "tags": "0010100110000100011111110000010100001110001101101101011001100100011011102112212211121121212121122212121112211112112122112222112222121221121212211111111111111111111111", "positions_angstrom": [[4.132, 8.754, 5.716], [2.688, 8.373, 5.014], [9.639, 9.458, 11.97], [7.721, 10.191, 6.078], [0.415, 8.66, 11.297], [3.812, 10.216, 6.324], [1.936, 1.716, 5.835], [4.862, 1.868, 9.941], [10.176, 6.196, 11.847], [5.612, 3.394, 6.428], [0.353, 2.418, 7.924], [10.269, 0.332, 6.431], [8.254, 7.881, 8.252], [9.612, 2.633, 10.12], [8.756, 3.938, 7.687], [3.432, 5.638, 8.134], [9.342, 2.672, 8.518], [2.361, 2.099, 10.655], [3.721, 7.857, 9.272], [7.05, 3.279, 10.233], [0.918, 7.101, 11.459], [4.746, 4.46, 10.343], [8.365, 2.513, 12.386], [1.981, 6.962, 12.74], [0.407, 1.832, 6.386], [3.043, 1.366, 8.104], [9.001, 9.326, 8.234], [4.945, 4.82, 6.005], [0.233, 7.231, 5.336], [7.217, 6.325, 14.522], [9.237, 6.753, 5.774], [1.591, 6.595, 10.036], [8.638, 3.799, 6.06], [2.546, 6.866, 8.759], [3.883, 5.871, 6.58], [1.753, 7.31, 5.862], [7.132, 8.503, 10.722], [7.329, 3.646, 11.778], [3.364, 10.268, 10.13], [9.83, 2.774, 5.559], [2.514, 5.866, 5.684], [5.71, 3.415, 8.032], [0.577, 2.868, 12.364], [2.21, 2.597, 12.198], [7.04, 8.724, 5.858], [5.8, 3.536, 12.558], [2.735, 1.69, 13.401], [8.46, 1.379, 8.04], [5.57, 3.267, 9.594], [10.077, 0.547, 11.952], [4.424, 7.41, 6.604], [5.112, 7.583, 12.678], [5.634, 8.903, 5.054], [4.576, 4.529, 11.95], [9.794, 2.104, 11.643], [9.16, 6.843, 7.397], [8.917, 5.226, 5.347], [3.373, 1.293, 9.678], [7.821, 7.412, 9.718], [3.354, 1.25, 6.536], [6.888, 8.104, 7.38], [6.607, 7.752, 12.046], [7.098, 3.296, 5.763], [4.581, 2.198, 6.024], [8.854, 0.055, 7.19], [2.1, 1.951, 16.147], [5.861, 9.234, 10.015], [1.863, 7.658, 7.481], [3.116, 3.981, 12.404], [4.754, 5.994, 12.549], [4.273, 8.962, 10.262], [8.114, 7.74, 5.112], [9.242, 1.9, 23.537], [6.996, 1.718, 17.624], [0.463, 10.617, 17.867], [6.434, 1.898, 23.587], [9.243, 5.402, 23.535], [0.177, 7.588, 17.762], [1.504, 3.649, 21.776], [3.999, 8.899, 23.538], [8.14, 8.866, 19.877], [10.465, 5.372, 19.472], [1.626, 8.948, 18.405], [10.538, 10.647, 23.164], [5.417, 5.285, 19.442], [4.153, 3.64, 19.539], [3.994, 1.905, 23.533], [8.036, 5.412, 19.964], [7.871, 1.9, 22.064], [5.6, 7.217, 17.844], [4.035, 7.148, 21.578], [5.637, 2.446, 16.27], [9.249, 8.901, 23.538], [3.749, 6.082, 15.315], [8.291, 9.556, 11.05], [3.991, 5.402, 23.539], [6.432, 5.398, 23.588], [4.028, 3.656, 21.578], [5.805, 7.09, 15.666], [5.288, 7.149, 23.164], [6.863, 8.932, 18.184], [2.622, 5.4, 22.062], [9.444, 3.543, 19.391], [9.528, 7.205, 19.48], [4.2, 7.197, 19.457], [6.754, 3.65, 21.775], [10.54, 7.149, 23.16], [2.986, 10.57, 17.929], [10.473, 6.831, 14.762], [8.15, 1.828, 19.739], [0.198, 1.891, 19.723], [9.28, 3.648, 21.581], [8.98, 6.167, 13.466], [1.652, 1.831, 18.195], [7.87, 5.4, 22.064], [4.394, 10.726, 19.386], [9.282, 10.648, 21.58], [1.184, 5.4, 23.585], [7.044, 8.604, 16.154], [9.534, 10.667, 19.454], [1.183, 1.898, 23.591], [6.44, 8.901, 23.59], [6.757, 10.648, 21.772], [5.283, 3.65, 23.162], [2.887, 7.371, 18.003], [5.745, 10.579, 17.826], [6.758, 7.151, 21.777], [5.29, 10.648, 23.162], [1.507, 10.65, 21.776], [4.033, 10.646, 21.581], [5.387, 8.927, 19.677], [9.283, 7.151, 21.578], [3.053, 3.596, 17.869], [2.626, 8.9, 22.064], [2.62, 1.9, 22.065], [2.919, 1.892, 19.896], [2.931, 5.427, 19.917], [1.51, 7.151, 21.77], [7.809, 5.082, 12.146], [10.534, 3.648, 23.164], [2.908, 8.934, 19.982], [7.875, 8.9, 22.065], [1.19, 8.898, 23.587], [1.57, 4.799, 15.322], [7.804, 3.787, 18.016], [0.204, 8.935, 19.868], [4.969, 8.156, 14.158], [1.478, 5.479, 17.785], [2.569, 10.462, 15.005], [9.209, 8.69, 13.326], [1.96, 8.261, 15.552], [9.573, 8.998, 15.676], [7.149, 3.74, 14.933], [5.428, 2.137, 19.193], [3.692, 3.62, 15.562], [8.306, 2.067, 16.027], [6.107, 5.139, 16.553], [1.922, 6.623, 14.627], [4.097, 8.465, 11.785], [8.109, 6.983, 17.983], [6.921, 5.506, 18.29], [8.303, 10.447, 17.816], [0.194, 3.312, 17.682], [9.246, 4.438, 14.422], [10.466, 2.601, 15.243], [0.372, 10.686, 14.892]]}, "run_times": ["melt and quench of 2 cells with the learned potential PET-MAD, 64 runs (166 atoms): 2,450 to 6,468 s each on 4 vCPUs (AMD EPYC, Intel Xeon).", "r²SCAN relaxation, 128 runs (166 atoms): 124 to 1,191 s each on 16 vCPUs (AMD EPYC, Intel Xeon).", "HSE06 single point, 4 runs (166 atoms): 526 to 824 s each on 16 vCPUs (AMD EPYC, Intel Xeon)."]}